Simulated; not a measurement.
{"formula": "Mg3Ag3Ga2", "space_group": "P-62m", "property": "optical response and colour of a metal", "method": {"name": "r²SCAN", "program": "dft", "known_error": "In our tests on 21 metals, its reflectance near 633 nm missed the measured one by 4 percentage points in the median, but by 19 to 28 in copper, TiN and AuAl₂, and in an earlier test by 38 in VN."}, "notes": ["The spectrum is that of independent particles, without local fields or spin–orbit coupling. The free electrons' damping isn't calculated, but taken as 0.1 eV. The transitions between bands are smeared by 0.1 eV, and their lifetimes, which would smooth peaks and dips, are left out.", "A reflectance is a flat surface's at normal incidence, and the colour is that of its mirror reflection in daylight. They and ε are means over polarisations. The film is free-standing and has that mean ε, and the sunlight is AM1.5G. The sphere is far smaller than the wavelength, and a value for a range is a mean over photon energy. The dip is the lowest clear local minimum from 390 to 750 nm, and its place is only rough.", "r²SCAN puts the filled d bands of Ag too high, so any transitions from them begin too low, in a true metal by some tenths of an eV.", "The lowest plasmon is taken as the first energy at which ε₁ rises through zero with an ε₂ under 2, or under 5 if that zero is sharp. The strongest peak of energy loss can lie far higher. Over 8 eV ε₁ often grazes zero, so the plasmon can be many eV wide, and another zero could have counted. Its energy hasn't been tested against measurement."], "structure": {"cell": {"a": 7.095, "c": 3.353}, "sites": [["Mg", "3f", 0.3809, 0, 0], ["Ag", "3g", 0.7599, 0, 0.5], ["Ga", "2d", "1/3", "2/3", 0.5]], "relaxed_in": "r²SCAN", "starting_structure": "a calculated one from the Alexandria database"}, "values": {"unscreened_plasma_energy_of_free_electrons_eV": 6.11, "least_unscreened_plasma_energy_over_polarisations_eV": 5.19, "polarisation_of_plasmon_and_onset": "along c", "lowest_plasmon_eV": 10.22, "interband_onset_eV": null, "reflectance_percent": {"450 nm": 74, "550 nm": 74, "633 nm": 68, "650 nm": 71}, "permittivity_at_633_nm": {"ε1": -13, "ε2": 23}, "dip_in_reflectance": {"wavelength_nm": 620, "reflectance_percent": 67}, "interband_ε2": {"0.5 eV": 67, "0.75 eV": 43, "1 eV": 30, "1.25 eV": 32, "1.5 eV": 42, "2 eV": 23, "3 eV": 9.8, "5 eV": 2.8}, "plasmonic_quality_−ε1/ε2_at_633_nm": 0.59, "colour_CIELAB": {"L*": 88, "a*": -3, "b*": -2, "C*": 4}, "sunlight_absorbed_by_an_opaque_piece_percent": 25, "daylight_through_a_10_nm_film_percent": 16, "width_of_hyperbolic_range_eV": 0.0, "absorption_of_a_small_sphere_in_water_um2_per_um3": {"400 to 700 nm": 11, "700 to 1350 nm": 2.4}, "mean_interband_ε2_from_800_to_2500_nm": 39}, "ground_state": {"method": "r²SCAN", "program": "dft", "energy_above_hull_meV_per_atom": 62, "magnetic_order": "none"}, "notes_on_the_results": {"notes": ["The free electrons' plasma energy is 6.11 eV (5.2 across c and 7.6 along c). The plasmon is given for light polarised along c, where the crystal conducts best. With the transitions between bands, the lowest plasmon lies at 10.22 eV, where that polarisation's ε₁ rises through zero and ε₂, with the free electrons' part, is 0.97.", "Up to 8 eV, the mean ε₂ of the transitions between bands has a local peak of 41 at 1.5 eV. For light polarised along c, the ε₂ of the transitions between bands is already over 1 at 0.3 eV, the lowest energy that is looked at, so no onset is given. A clear window, in which it stays under 1 just above the plasmon, is looked for only where the plasmon lies under 5 eV.", "At 633 nm, depending on the polarisation, it reflects 71% across c and 63% along c, a contrast of 7 points by the unrounded values.", "Between 0.5 and 5 eV, a small sphere of it in water absorbs with its most prominent peak at 1.96 eV, where its cross-section for each volume is 9.2 μm² per μm³ and ε is −8.4 + 12i for the polarisation that absorbs most. By 5 eV that cross-section has risen further, to 192. The sphere's plasmon needs ε₁ near −3.5 and a small ε₂.", "From 1.09 eV to 1.46 eV, ε₁ is negative for one polarisation and positive for another. But to count as hyperbolic it has to be larger in size than ε₂ in both, and no such range is 0.05 eV wide. Within that stretch it comes nearest at 1.24 eV, where ε is 13 + 42i across c and −53 + 15i along c."]}, "run_times": {"this_property": ["r²SCAN single point with independent-particle optics (8 atoms, 468 k-points, 102 bands, k·p interpolation between the k-points): 85 s on 4 vCPUs (AMD EPYC)."]}}